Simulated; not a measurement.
{"formula": "Rb3PaSn2S6", "space_group": "C2/m", "property": "effective masses", "method": {"name": "r²SCAN+rVV10 without spin–orbit coupling or phonons, as the bare bands' conductivity masses, averaged over each edge's carriers at 300 K", "program": "The DFT code and BoltzTraP2 26.3.1"}, "notes": ["A carrier's mass is the harmonic mean over directions.", "The distance to the next band is the least at one k-point, among the states within 0.1 eV of the edge.", "A density-of-states mass gives the effective density of states at 300 K, and can lie under the conductivity mass where a band isn't parabolic.", "Values are capped at 50 mₑ. A heavier mass is only rough, and the interpolation's noise can make it far too light.", "In reality an actinide's 5f bands are much changed by spin–orbit coupling and by correlation, which are left out, so the figures for any edge that is made of them are only a rough guide.", "Coordinates of k are in the reciprocal axes of the conventional cell.", "The remaining notes are on the crystal's structure and ground state.", "Few compounds of Pa have been made, so a missing competing phase is likelier than usual.", "The gap in r²SCAN+rVV10 is typically 20 to 30% too narrow, by our tests.", "With spin–orbit coupling a gap in r²SCAN+rVV10 is usually too narrow, so it needn't be nearer the real one than the gap without."], "caution": "Some of these results are doubtful; see the notes after them.", "values": {"electron_mass_mₑ": 38, "electron_masses_by_direction_mₑ": {"along a": 28, "along b": 40, "normal to the ab plane": "over 50"}, "electron_density_of_states_mass_mₑ": 15, "effective_density_of_conduction_states_at_300_K_per_cm3": 1.5e+21, "conduction_bottom_at": "zone-boundary point k = (0, 1, 0.5)", "distance_to_the_next_conduction_band_eV": 0.08, "hole_mass_mₑ": 0.9, "hole_masses_by_direction_mₑ": {"along a": 0.58, "along b": 0.63, "normal to the ab plane": "over 50"}, "hole_density_of_states_mass_mₑ": 2.2, "effective_density_of_valence_states_at_300_K_per_cm3": 8.4e+19, "valence_top_at": "zone-boundary point k = (0, 0, 0.5)", "distance_to_the_next_valence_band_eV": 0.67}, "structure": {"cell": {"a": 7.285, "b": 12.579, "c": 7.798, "beta": 107.92}, "sites": [["Rb", "2a", 0, 0, 0], ["Rb", "4g", 0, 0.3233, 0], ["Pa", "2d", 0, 0.5, 0.5], ["Sn", "4h", 0, 0.1654, 0.5], ["S", "4i", 0.2586, 0, 0.6979], ["S", "8j", 0.2186, 0.3456, 0.6937]], "relaxed_in": "r²SCAN+rVV10", "starting_structure": "a calculated one from the Alexandria database"}, "ground_state": {"method": "r²SCAN+rVV10", "program": "dft", "energy_above_hull_meV_per_atom": 0, "magnetic_order": "none"}, "notes_on_the_results": {"notes": ["Electrons, whose edge lies at the zone-boundary point k = (0, 1, 0.5): 28.1 mₑ along a, 39.7 along b and 56 normal to the ab plane, with a harmonic mean of 38.2. Their density-of-states mass, with all bands and valleys, is 15.1 mₑ. At the edge's own wavevector, the next band lies 0.16 eV higher. Among the states within 0.1 eV of the edge, that vertical distance falls to about 0.08 eV.", "Holes, whose edge lies at the zone-boundary point k = (0, 0, 0.5): 0.58 mₑ along a, 0.63 along b and 53 normal to the ab plane, with a harmonic mean of 0.90. Their density-of-states mass, with all bands and valleys, is 2.23 mₑ. At the edge's own wavevector, the next band lies 0.90 eV lower. Among the states within 0.1 eV of the edge, that vertical distance falls to about 0.67 eV.", "HSE06 puts the conduction bottom at zone-boundary point k = (0.5, 0.5, 0), so the electrons' masses may differ from these."], "on_the_method": {"known_error": "We have no test on bands as narrow as its electrons', whose masses depend strongly on the functional, and whose real carriers often hop as small polarons."}}, "run_times": {"this_property": ["r²SCAN+rVV10 single point with band energies, 5 runs (12 atoms, 30 k-points): from 14 s (bands at 53 k-points) to 32 s (bands at 320 k-points) on 16 vCPUs, summing to 1.8 min.", "r²SCAN+rVV10 single point with band energies (12 atoms, 30 k-points, bands at 1 k-point): 14 s on 4 vCPUs (Intel Xeon).", "BoltzTraP2, band interpolation and Boltzmann transport (12 atoms, 5 bands, 565 irreducible k-points): 5 s on 4 vCPUs (AMD EPYC).", "Together these used 30 vCPU-minutes."]}}